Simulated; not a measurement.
{"formula": "FeZnGe", "space_group": "Pmmm", "property": "relaxed structure and formation energy", "method": {"name": "r²SCAN", "program": "dft", "known_error": "On magnetic metals in our tests, it missed measured formation enthalpies by 0.08 eV per atom and volumes by 2% on average. Its competing phases and elements may have used any of our builds. Put on one zero, their energies agreed within 0.13 meV per atom in nine of ten, but about one magnetic run in fifty ended in another state."}, "notes": ["A learned potential took the relaxation's first steps, and DFT finished it. No distortion of lower symmetry was looked for, except any that an order of spins or orbitals brings, so the crystal may be unstable against one.", "The hull is built from a list of measured and predicted phases of these elements, in the same method. Most of those were relaxed by a learned potential and then loosely by DFT, which in a few left the potential's cell as it was.", "In our tests the cohesive energies of 22 transition metals missed by 0.4 eV per atom on average, and a compound carries its elements' errors in proportion.", "The states at the Fermi level are averaged over about 0.1 eV.", "The formation energy is relative to ferromagnetic bcc Fe, hcp Zn and diamond Ge.", "Our list of phases has no other structure of this formula, so none was compared.", "r²SCAN puts the magnetic metals Cr, Fe and Co too low in energy beside many of their compounds, so one that has been made can seem unstable, most of all where that element is among its competing phases. In our tests, the formation energies of CoSb, Co₂P, Zr₂Co, HfCo₂, FeGe, FeSi and Cr₃Si lay about 0.1 to 0.2 eV per atom above measured ones, but those of Pt's alloys with Cr or Fe (CrPt₃, FePt, FePt₃ and Fe₃Pt) lay about as far below.", "r²SCAN can give a metal moments that are too large, or that the real one lacks, and can choose the wrong order."], "values": {"formation_energy_eV_per_atom": 0.068, "energy_above_hull_meV_per_atom": 102, "cohesive_energy_eV_per_atom": 3.27, "band_gap_eV": 0.0, "states_at_fermi_level_per_eV_per_atom": 0.35, "unenhanced_sommerfeld_coefficient_mJ_per_K2_per_mol_of_atoms": 0.83, "density_g_per_cm3": 6.92, "volume_Å3_per_atom": 15.5, "magnetic_order": "antiferromagnetic", "kind_of_order_is_decided_in_this_method": true, "net_moment_μB_per_formula_unit": 0.0, "dimensions_of_bonding": 3, "is_polar": false, "nearest_neighbours_Å": {"Fe–Ge": 2.4, "Fe–Zn": 2.56}, "neighbours": {"Fe": "4 Ge at 2.40 Å, 4 Zn at 2.56 Å and 2 Fe at 2.70 Å", "Zn": "4 Fe at 2.56 Å, 2 Zn at 2.70 Å and 4 Ge at 2.94 Å", "Ge": "4 Fe at 2.40 Å, 2 Ge at 2.70 Å and 4 Zn at 2.94 Å"}, "lowest_mixture_of_other_formulas": [{"formula": "Fe3Ge", "space_group": "Pm-3m", "share_of_atoms": 0.41, "formation_energy_eV_per_atom": -0.075, "structure_is_from": "the Materials Project"}, {"formula": "FeZn13", "space_group": "C2/m", "share_of_atoms": 0.359, "formation_energy_eV_per_atom": -0.009, "structure_is_from": "the Materials Project"}, {"formula": "Ge", "share_of_atoms": 0.231}], "energy_above_that_mixture_meV_per_atom": 102}, "structure": {"cell": {"a": 2.701, "b": 3.964, "c": 4.342}, "sites": [["Fe", "1a", 0, 0, 0], ["Zn", "1d", 0.5, 0, 0.5], ["Ge", "1f", 0.5, 0.5, 0]], "relaxed_in": "r²SCAN", "before_relaxation": {"source": "a calculated one from the Alexandria database", "space_group": "Pmmm", "cell": {"a": 2.642, "b": 3.967, "c": 4.366}, "sites": [["Fe", "1a", 0, 0, 0], ["Zn", "1d", 0.5, 0, 0.5], ["Ge", "1f", 0.5, 0.5, 0]]}}, "run_times": {"relaxation_and_ground_state": ["The learned potential PET-OMat, first guess at the structure, which DFT may not use (3 atoms): 10 s on 4 vCPUs (AMD EPYC).", "r²SCAN single point, 34 runs: from 6 s (3 atoms, 924 k-points, light settings) to 23 s (6 atoms, 972 k-points, spin-polarised) on 4 vCPUs (AMD EPYC), summing to 6.3 min.", "r²SCAN single point (12 atoms, 245 k-points, spin-polarised, light settings): 8 s on 16 vCPUs (AMD EPYC).", "r²SCAN relaxation, 2 runs (3 atoms, 840 k-points, spin-polarised, 6 steps): 21 to 23 s each on 4 vCPUs (AMD EPYC).", "r²SCAN relaxation, 4 runs (spin-polarised): from 11 s (6 atoms, 8×8×8 k-mesh, 6 steps) to 24 s (3 atoms, 4,488 k-points, 5 steps) on 16 vCPUs (AMD EPYC), summing to 72 s.", "r²SCAN single point with band energies (6 atoms, 972 k-points, bands at 365 k-points, spin-polarised): 15 s on 16 vCPUs (AMD EPYC).", "Together these used 54 vCPU-minutes."]}}